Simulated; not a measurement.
{"formula": "CaGe4O9", "space_group": "C2", "property": "surface energy and band edges", "of": {"face": "(0 1 0)", "terminations": ["2 O, with Ge at 0.68 Å beneath it as cut", "2 O, with Ge at 0.15 Å beneath it as cut"]}, "method": {"name": "r²SCAN on a slab", "program": "dft"}, "notes": ["The slab's two sides differ, so its energy and stress are their means, and any pair of numbers is in the order of the terminations.", "The slab is bare and stoichiometric. A learned potential (PET-OMat) chose its cut.", "The remaining notes are on the crystal's structure and ground state.", "The gap in r²SCAN is typically 20 to 30% too narrow, by our tests."], "caution": "Some of these results are doubtful; see the notes after them.", "structure": {"cell": {"a": 7.208, "b": 11.119, "c": 4.715, "beta": 116.13}, "sites": [["Ca", "2a", 0, 0, 0], ["Ge", "2a", 0, 0.6865, 0], ["Ge", "2b", 0, 0.5105, 0.5], ["Ge", "4c", 0.2249, 0.286, 0.3173], ["O", "2a", 0, 0.2295, 0], ["O", "4c", 0.1051, 0.8168, 0.8467], ["O", "4c", 0.1441, 0.5718, 0.8755], ["O", "4c", 0.2017, 0.4211, 0.4918], ["O", "4c", 0.2218, 0.6731, 0.4023]], "relaxed_in": "r²SCAN", "starting_structure": "a calculated one from the Open Quantum Materials Database", "slab": {"atoms": 42, "thickness_A": 16.7, "surface_cell": {"a": 4.72, "b": 6.65, "gamma": 103.4}}}, "values": {"mean_surface_energy_J_per_m2": null, "ionisation_energy_eV": null, "electron_affinity_eV": null}, "ground_state": {"method": "r²SCAN", "program": "dft", "energy_above_hull_meV_per_atom": 27, "magnetic_order": "none"}, "notes_on_the_results": {"notes": ["As cut, the slab has an electric field inside, from a polar cut or from charge that passes between its sides, and it wasn't relaxed. Another termination of this face needn't have one. Such a field tilts a slab's levels, and makes its energy depend on its thickness. So its figures are unreliable, and none is given as a value.", "The cut breaks 6.6 Ge–O (1.89 Å) and 3.3 Ca–O (2.55 Å) bonds per nm², besides 6.6 Ca–O (3.27 Å) contacts, for the two new faces together."], "on_the_method": {"known_error": "None applies, since it gives no value."}}, "run_times": {"this_property": ["The learned potential PET-OMat, first guess at the structure, which DFT may not use (14 atoms): 8 s on 4 vCPUs (Intel Xeon).", "The learned potential PET-OMat, screening and relaxations of candidate slabs, 5 runs (at most 128 atoms): from 1.8 min (1 face) to 11 min (12 faces) on 16 vCPUs, summing to 21 min.", "r²SCAN relaxation in a fixed cell, 6 runs (cell with vacuum): from 44 s (42 atoms, 9 k-points, 6 steps) to 97 s (42 atoms, 9 k-points, 13 steps) on 16 vCPUs (AMD EPYC), summing to 6.7 min.", "r²SCAN single point, 22 runs: from 19 s (56 atoms, 6 k-points, cell with vacuum) to 6.8 min (84 atoms, 54 k-points, cell with vacuum) on 16 vCPUs (AMD EPYC), summing to 32 min.", "r²SCAN single point, 7 runs: from 9 s (14 atoms, 80 k-points) to 89 s (42 atoms, 4 k-points, cell with vacuum) on 4 vCPUs (AMD EPYC), summing to 3.8 min.", "r²SCAN single point with band energies, 3 runs (cell with vacuum): from 81 s (70 atoms, 9 k-points, bands at 20 k-points) to 2.7 min (70 atoms, 16 k-points, bands at 20 k-points) on 16 vCPUs (AMD EPYC), summing to 6.0 min.", "r²SCAN single point with band energies, 2 runs (14 atoms, bands at 1 k-point): 8 s (36 k-points) and 9 s (45 k-points) on 4 vCPUs (AMD EPYC).", "HSE06 single point with band energies (14 atoms, 36 k-points, bands at 3 k-points): 29 s on 16 vCPUs (AMD EPYC).", "HSE06 single point, 3 runs (cell with vacuum): from 7.4 min (42 atoms, 4 k-points) to 27 min (56 atoms, 6 k-points) on 16 vCPUs (AMD EPYC), summing to 44 min.", "Together these used 30 vCPU-hours.", "These runs were for 7 cuts of its faces together."]}}